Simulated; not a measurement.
{"formula": "ScMn12", "space_group": "I-4m2", "property": "electric field gradients and quadrupole couplings", "method": {"name": "r²SCAN", "program": "dft", "known_error": "In our tests on 74 crystals, none a known magnet or with a U, 83 quadrupole couplings lay typically 10% from the measured ones, but small ones can be far off, and in four salts with nearly degenerate d orbitals Fe's Mössbauer splittings were mostly 1.6 to 3 times too large."}, "notes": ["The gradients are for atoms at rest. Vzz is the tensor's principal value of largest size. A coupling is the size of eQVzz/h, for the isotope's tabulated quadrupole moment Q (Stone, IAEA, INDC(NDS)-0833, 2021). A site's number counts its element's sites in the structure's order.", "The gradients are those of the magnetic state, whose order, uneven filling of the orbitals or slight distortion can give a site a gradient or an asymmetry that the structure's symmetry forbids. Where it makes a site's atoms differ, the largest is given. An NQR line leaves out the hyperfine field of that order, which would split it.", "The remaining notes are on the crystal's structure and ground state.", "r²SCAN can give a metal moments that are too large, or that the real one lacks, and can choose the wrong order.", "r²SCAN's large moments on Mn made several metals' volumes over 5% too large in our tests."], "caution": "Some of these results are doubtful; see the notes after them.", "structure": {"cell": {"a": 8.947, "c": 4.991}, "sites": [["Sc", "2a", 0, 0, 0], ["Mn", "8h", 0.2473, 0.7473, 0.25], ["Mn", "8i", 0.2171, 0, 0.5288], ["Mn", "8i", 0.3499, 0, 0.0343]], "relaxed_in": "r²SCAN", "starting_structure": "a calculated one from the Open Quantum Materials Database"}, "values": {"sites": {"Sc": {"Vzz_1e21_V_per_m2": 0.37, "asymmetry": 0.0, "Vzz_axis": "along c", "isotope": "45Sc", "quadrupole_coupling_size_MHz": 1.96, "highest_NQR_line_MHz": 0.419}, "Mn1": {"Vzz_1e21_V_per_m2": -2.82, "asymmetry": 0.56, "isotope": "55Mn", "quadrupole_coupling_size_MHz": 22.5, "highest_NQR_line_MHz": 6.4}, "Mn2": {"Vzz_1e21_V_per_m2": -3.61, "asymmetry": 0.45, "isotope": "55Mn", "quadrupole_coupling_size_MHz": 28.8, "highest_NQR_line_MHz": 8.33}, "Mn3": {"Vzz_1e21_V_per_m2": 2.96, "asymmetry": 0.51, "isotope": "55Mn", "quadrupole_coupling_size_MHz": 23.6, "highest_NQR_line_MHz": 6.76}}}, "ground_state": {"method": "r²SCAN", "program": "dft", "energy_above_hull_meV_per_atom": 33, "magnetic_order": "antiferromagnetic"}, "notes_on_the_results": {"notes": ["At Mn1, Mn2 and Mn3, a coarser mesh of k-points may change the gradient by up to a quarter, or by 0.04 × 10²¹ V/m² where it is small.", "The remaining notes are on the crystal's structure and ground state.", "The crystal's relaxation began in space group I4/mmm with 13 atoms in the primitive cell, and didn't keep that symmetry."]}, "run_times": {"this_property": ["r²SCAN single point with electric field gradients, 2 runs (26 atoms, spin-polarised): 50 s (160 k-points) and 77 s (224 k-points) on 16 vCPUs (AMD EPYC)."]}}